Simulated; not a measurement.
{"material": "amorphous Nb₇₆Ti₂₄ oxide", "nominal_atomic_percent": {"Nb": 22.49, "O": 70.41, "Ti": 7.1}, "how_its_cells_were_made": "The learned potential PET-MAD-S 1.6 cooled 6 melts of about 98 atoms (starting temperature 3100 to 3600 K) at 68 to 79 K/ps, with its pressure corrected to DFT's, to 45% of their starting temperature, and then to 300 K in a few ps. VASP, in r²SCAN+rVV10 without spin, then relaxed each glass's atoms and volume at 0 K. Springs kept the hot anions from pairing. So fast a quench leaves more disorder than a real glass has, and the composition may really crystallise or unmix.", "cell": "Number 1 of 6. One cell's values scatter about the glass's.", "atoms_in_the_cell": {"Nb": 22, "O": 69, "Ti": 7}, "structure": {"method": "A learned potential's quench, last relaxed in r²SCAN+rVV10 by our DFT code.", "cubic_cell_side_angstrom": 11.255, "positions_angstrom": {"Nb": [[0.4, 8.3, 8.16], [6.06, 7.54, 10.09], [6.18, 8.78, 2.39], [9.22, 6.67, 2.6], [3.58, 0.32, 2.43], [10.45, 3.46, 10.02], [5.7, 5.47, 1.18], [2.68, 4.98, 1.56], [10.26, 7.4, 5.29], [9.7, 7.01, 10.46], [4.11, 3.5, 7.78], [7.87, 3.66, 1.82], [1.11, 11.23, 6.98], [6.14, 0.83, 8.47], [2.04, 2.79, 4.67], [5.39, 2.48, 11.06], [4.43, 10.23, 10.85], [2.37, 6.49, 4.16], [8.13, 0.57, 2.32], [10.83, 3.2, 2.39], [5.24, 6.45, 6.58], [3.57, 9.04, 8.07]], "O": [[8.98, 2.3, 2.86], [2.86, 10.26, 6.45], [6.69, 3.89, 0.17], [4.29, 11.02, 4.04], [5.88, 7.52, 0.97], [7.66, 5.72, 1.44], [4.53, 1.39, 1.23], [4.27, 3.94, 0.95], [4.41, 8.41, 6.39], [9.18, 8.95, 5.44], [2.53, 4.5, 3.69], [5.53, 0.54, 10.4], [7.66, 0.42, 7.43], [4.42, 9.87, 1.45], [10.29, 0.43, 6.44], [9.1, 6.2, 4.61], [5.23, 8.58, 3.89], [7.8, 7.08, 9.76], [4.3, 5.98, 2.34], [1.95, 10.72, 2.21], [0.25, 3.26, 4.17], [5.19, 7.45, 8.37], [5.28, 5.85, 10.62], [6.43, 4.02, 2.8], [8.68, 0.01, 9.78], [11.02, 11.17, 8.68], [2.86, 0.02, 10.74], [2.85, 1.92, 3.27], [0.82, 6.45, 5.1], [4.18, 2.91, 9.7], [3.87, 6.12, 5.31], [2.14, 7.38, 8.11], [2.98, 3.28, 6.23], [3.12, 4.98, 8.34], [1.04, 3.96, 1.49], [0.16, 1.44, 2.03], [4.77, 10.41, 8.48], [6.23, 9.35, 10.53], [0.23, 10.49, 0.02], [9.42, 11.01, 1.29], [1.44, 1.14, 5.51], [9.05, 8.62, 0.26], [3.75, 8.64, 10.06], [0.74, 4.35, 9.36], [10.59, 7.06, 7.17], [9.55, 5.15, 9.92], [9.62, 2.49, 8.64], [2.55, 8.44, 4.23], [0.31, 6.93, 9.77], [1.92, 1.1, 8.22], [10.55, 7.76, 3.31], [9.52, 4.66, 2.69], [7.82, 7.97, 2.84], [6.71, 6.78, 5.81], [10.11, 8.76, 9.31], [6.7, 2.31, 9.41], [0.52, 1.97, 10.47], [0.35, 9.35, 6.54], [5.5, 4.58, 7.24], [7.17, 1.79, 1.23], [8.21, 0.17, 4.21], [10.22, 6.49, 0.93], [1.87, 6.55, 2.32], [4.97, 1.71, 7.38], [6.74, 10.55, 2.16], [10.78, 10.56, 3.66], [9.76, 3.23, 0.53], [1.78, 9.79, 8.63], [2.49, 5.71, 11.09]], "Ti": [[9.72, 10.07, 10.69], [9.62, 10.67, 5.03], [0.15, 10.93, 1.95], [9.36, 0.74, 8.21], [1.22, 0.46, 9.93], [3.78, 9.45, 4.97], [1.84, 5.77, 9.42]]}}, "density": {"method": "The volume that VASP's r²SCAN+rVV10 gave after the learned potential's quench.", "known_error": "It was 4% from the measured density (root mean square) in 45 oxide glasses and dense films.", "g_per_cm3": 4.06}, "thermal_conductivity": {"method": "Calculated by the harmonic theory of Allen and Feldman, in r²SCAN+rVV10 without spin, by our plane-wave PAW DFT code. That relaxed the cell's atoms again at its volume, to 0.003 eV/Å, and found its force constants by perturbation theory, at 500 eV and Γ. They were interpolated to 4×4×4 wavevectors, with the long-ranged forces of the Born charges. A mode's diffusivity sums its couplings to the others by the heat flux, and we gave that sum's delta function a Gaussian's standard deviation of 1.2 meV, which is four spacings of the lower half of the modes. The modes have Bose–Einstein statistics, and the structure is frozen at every temperature. Anharmonicity, the long free paths of sound waves, any electrons' heat and a film's interfaces are left out.", "known_error": "It usually reads low, and it failed its check on films. For about 55 bulk oxide glasses at room temperature, it gave a median 0.8 of the measured value, and 0.65 to 1.1 for eight in ten. About a quarter of those were measured as diffusivities, which we multiplied by our own heat capacities. For 19 oxide and nitride films the median was 0.8 too, but that range was 0.5 to 1.6, and it predicted the changes between one laboratory's films no better than assuming none. In–Zn and In–Ga–Zn oxides read 0.45 to 0.75, and no oxide of Hf or Zr could be checked. Other temperatures are nearly unchecked, and the cold values can be much lower still, as Si₃N₄'s was at 100 K.", "cautions": ["Some of these results are doubtful; see the notes after them."], "at_300_k_w_per_m_k": 0.755, "along_x_y_and_z_at_300_k_w_per_m_k": [0.701, 0.828, 0.735], "by_temperature_w_per_m_k": {"100 K": 0.393, "150 K": 0.533, "200 K": 0.632, "250 K": 0.703, "300 K": 0.755, "400 K": 0.822, "500 K": 0.861, "600 K": 0.885}, "notes_on_the_results": {"cautions": ["In this cell, some interpolated modes away from Γ are imaginary, and are left out."]}}, "dielectric_response": {"method": "Perturbation theory in r²SCAN+rVV10 by our DFT code, on a shifted 2×2×2 mesh, with the ions' part from the harmonic modes at Γ. One soft mode can dominate that part in a cell.", "known_error": "These weren't themselves checked against measurements. In 356 oxide cells both constants were a median 2% above those of a method in VASP, whose static constant erred by about 25% against measured oxides. That one was 1.6 to 1.8 times too high for five of nine films with much La or Zr, and only 0.4 to 0.6 of the four highest measured constants, those of Nb₂O₅, SrTa₂O₆, LaLuO₃ and a bismuth borate.", "electronic_dielectric_constant": 4.51, "static_dielectric_constant": 25.0, "mean_born_charges_e": {"Nb": 6.22, "O": -2.51, "Ti": 5.18}}, "run_times": ["r²SCAN+rVV10 relaxation, perturbation theory with a field and Allen–Feldman sums in our DFT code (98 atoms): 478 s on 16 vCPUs (AMD EPYC)."]}